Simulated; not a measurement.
{"formula": "YMg2Pt2", "space_group": "I4/mmm", "property": "optical response and colour of a metal", "method": {"name": "r²SCAN", "program": "dft", "known_error": "In our tests on 21 metals, its reflectance near 633 nm missed the measured one by 4 percentage points in the median, but by 19 to 28 in copper, TiN and AuAl₂, and in an earlier test by 38 in VN."}, "notes": ["The spectrum is that of independent particles, without local fields or spin–orbit coupling. The free electrons' damping isn't calculated, but taken as 0.1 eV. The transitions between bands are smeared by 0.1 eV, and their lifetimes, which would smooth peaks and dips, are left out.", "A reflectance is a flat surface's at normal incidence, and the colour is that of its mirror reflection in daylight. They and ε are means over polarisations. The film is free-standing and has that mean ε, and the sunlight is AM1.5G. The sphere is far smaller than the wavelength, and a value for a range is a mean over photon energy.", "The lowest plasmon is taken as the first energy at which ε₁ rises through zero with an ε₂ under 2, or under 5 if that zero is sharp. The strongest peak of energy loss can lie far higher. Over 8 eV ε₁ often grazes zero, so the plasmon can be many eV wide, and another zero could have counted. Its energy hasn't been tested against measurement."], "structure": {"cell": {"a": 3.991, "c": 12.442}, "sites": [["Y", "2a", 0, 0, 0], ["Mg", "4d", 0, 0.5, 0.25], ["Pt", "4e", 0, 0, 0.3928]], "relaxed_in": "r²SCAN", "starting_structure": "a calculated one from the Alexandria database"}, "values": {"unscreened_plasma_energy_of_free_electrons_eV": 5.44, "least_unscreened_plasma_energy_over_polarisations_eV": 5.09, "polarisation_of_plasmon_and_onset": "along c", "lowest_plasmon_eV": 9.51, "interband_onset_eV": null, "reflectance_percent": {"450 nm": 50, "550 nm": 52, "633 nm": 62, "650 nm": 61}, "permittivity_at_633_nm": {"ε1": -7.0, "ε2": 14}, "interband_ε2": {"0.5 eV": 64, "0.75 eV": 57, "1 eV": 27, "1.25 eV": 16, "1.5 eV": 12, "2 eV": 13, "3 eV": 9.3, "5 eV": 5.6}, "plasmonic_quality_−ε1/ε2_at_633_nm": 0.5, "colour_CIELAB": {"L*": 78, "a*": 7, "b*": 5, "C*": 8}, "sunlight_absorbed_by_an_opaque_piece_percent": 35, "daylight_through_a_10_nm_film_percent": 36, "width_of_hyperbolic_range_eV": 0.0, "absorption_of_a_small_sphere_in_water_um2_per_um3": {"400 to 700 nm": 24, "700 to 1350 nm": 5.4}, "mean_interband_ε2_from_800_to_2500_nm": 33}, "ground_state": {"method": "r²SCAN", "program": "dft", "energy_above_hull_meV_per_atom": 53, "magnetic_order": "none"}, "notes_on_the_results": {"notes": ["The free electrons' plasma energy is 5.44 eV (5.1 across c and 6.1 along c). The plasmon is given for light polarised along c, where the crystal conducts best. With the transitions between bands, the lowest plasmon lies at 9.51 eV, where that polarisation's ε₁ rises through zero and ε₂, with the free electrons' part, is 1.8.", "For light polarised along c, the ε₂ of the transitions between bands is already over 1 at 0.3 eV, the lowest energy that is looked at, so no onset is given. A clear window, in which it stays under 1 just above the plasmon, is looked for only where the plasmon lies under 5 eV.", "At 633 nm, by axis, ε is −5.6 + 17i across c and −9.6 + 7.9i along c. Depending on the polarisation, it reflects 58% across c and 70% along c, a contrast of 12 points.", "The absorption of a small sphere of it in water has no strong, clear peak between 0.5 and 5 eV, but rises to 91 μm² per μm³ by 5 eV. The sphere's plasmon needs ε₁ near −3.5 and a small ε₂."]}, "run_times": {"this_property": ["r²SCAN single point with independent-particle optics (5 atoms, 576 k-points, 82 bands, k·p interpolation between the k-points): 20 s on 4 vCPUs (AMD EPYC)."]}}